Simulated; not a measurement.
{"formula": "HfZrCuSi4", "space_group": "Cmcm", "property": "surface energy and work function", "of": {"face": "(0 1 0)", "termination": "Si, with Hf at 0.72 Å beneath it as cut"}, "method": {"name": "r²SCAN on a slab", "program": "dft", "known_error": "In our r²SCAN tests, work functions were 0.2 eV too low on average and up to 0.7 (37 faces of 16 crystals), and five elements' mean surface energies within 21% of measurement; compounds' are untested."}, "notes": ["The surface stress is rough: in our test on one face of a metal, it went from 0.8 to 1.9 N/m with the mesh and the thickness.", "The cut breaks 29.7 Hf–Si (2.94 Å), 14.8 Hf–Hf (3.53 Å) and 14.8 Si–Si (2.41 Å) bonds per nm², for the two new faces together.", "The slab is bare and stoichiometric. A learned potential (PET-OMat) chose its cut and starting positions, from which r²SCAN relaxed it. A reconstruction may have been missed, and no other thickness was tried.", "The values leave out spin–orbit coupling."], "structure": {"cell": {"a": 3.676, "b": 32.714, "c": 3.666}, "sites": [["Hf", "4c", 0, 0.0461, 0.25], ["Zr", "4c", 0, 0.3242, 0.25], ["Cu", "4c", 0, 0.75, 0.25], ["Si", "4c", 0, 0.2038, 0.25], ["Si", "4c", 0, 0.476, 0.25], ["Si", "4c", 0, 0.6111, 0.25], ["Si", "4c", 0, 0.8887, 0.25]], "relaxed_in": "r²SCAN", "starting_structure": "a calculated one, made by putting other elements into a structure from the Materials Project or the Crystallography Open Database and relaxing it with the learned potential PET-OMat", "slab": {"atoms": 14, "thickness_A": 16.4, "surface_cell": {"a": 3.67, "b": 3.68, "gamma": 90.0}}}, "values": {"surface_energy_J_per_m2": 1.82, "work_function_eV": 4.2, "tensile_surface_stress_averaged_over_directions_N_per_m": 0.6, "outer_atoms_move_out_from_slab_middle_A": {"Si": -0.25}}, "ground_state": {"method": "r²SCAN", "program": "dft", "energy_above_hull_meV_per_atom": 7, "magnetic_order": "none"}, "run_times": {"this_property": ["The learned potential PET-OMat, first guess at the structure, which DFT may not use (14 atoms): 8 s on 4 vCPUs (Intel Xeon).", "The learned potential PET-OMat, screening and relaxations of candidate slabs, 4 runs (at most 112 atoms): from 33 s (1 face) to 4.8 min (15 faces) on 16 vCPUs (AMD EPYC), summing to 7.3 min.", "r²SCAN relaxation in a fixed cell (14 atoms, 100 k-points, cell with vacuum, 4 steps): 24 s on 4 vCPUs (Intel Xeon 6975P-C).", "r²SCAN relaxation in a fixed cell, 2 runs (42 atoms, 30 k-points, cell with vacuum, 6 steps): 97 s to 1.7 min each on 16 vCPUs (Intel Xeon).", "r²SCAN single point (14 atoms, 225 k-points, cell with vacuum): 86 s on 4 vCPUs (Intel Xeon Platinum 8124M).", "r²SCAN single point (14 atoms, 900 k-points): 3 s on one H100 GPU.", "r²SCAN single point, 4 runs: from 18 s (14 atoms, 1,080 k-points) to 2.0 min (42 atoms, 60 k-points, cell with vacuum) on 16 vCPUs, summing to 4.0 min.", "Together these used 4.0 vCPU-hours and 3 s of an H100.", "These runs were for 3 cuts of its faces together."]}}